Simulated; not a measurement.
{"formula": "YRhIn", "space_group": "P-62m", "property": "surface energy and work function", "of": {"face": "(1 1 -2 1)", "terminations": ["RhIn, with Y at 0.49 Å beneath it as cut", "2 Rh, with 2 Y at 0.25 Å beneath it as cut"]}, "method": {"name": "r²SCAN on a slab", "program": "dft", "known_error": "In our r²SCAN tests, work functions were 0.2 eV too low on average and up to 0.7 (37 faces of 16 crystals), and five elements' mean surface energies within 21% of measurement; compounds' are untested."}, "notes": ["The surface stress is rough: in our test on one face of a metal, it went from 0.8 to 1.9 N/m with the mesh and the thickness.", "The cut breaks 12.8 Y–In (3.20 to 3.31 Å), 10.0 Y–Rh (3.00 to 3.05 Å), 7.1 Rh–In (2.74 to 2.83 Å) and 2.8 In–In (3.31 Å) bonds per nm², for the two new faces together.", "The slab's two sides differ, so its energy and stress are their means, and any pair of numbers is in the order of the terminations.", "The slab is bare and stoichiometric. A learned potential (PET-OMat) chose its cut and starting positions, from which r²SCAN relaxed it, with its middle held. A reconstruction may have been missed, and no other thickness was tried.", "The remaining notes are on the crystal's structure and ground state.", "A real form can lie above another if it is made at high pressure or temperature. DFT can also misrank two forms, as r²SCAN puts rutile above anatase, and hcp Co above bcc."], "caution": "The crystal's structure or ground state is in some doubt; see the notes after the results.", "structure": {"cell": {"a": 7.484, "c": 3.921}, "sites": [["Y", "3f", 0.407, 0, 0], ["Rh", "1a", 0, 0, 0], ["Rh", "2d", "1/3", "2/3", 0.5], ["In", "3g", 0.7443, 0, 0.5]], "relaxed_in": "r²SCAN", "starting_structure": "a calculated one from the Materials Project", "slab": {"atoms": 36, "thickness_A": 10.8, "surface_cell": {"a": 8.45, "b": 8.45, "gamma": 100.2}}}, "values": {"mean_surface_energy_J_per_m2": 1.16, "work_function_eV": [3.98, 3.65], "mean_tensile_surface_stress_averaged_over_directions_N_per_m": 1.2, "outer_atoms_move_out_from_slab_middle_A": [{"Rh": -0.14, "In": 0.06}, {"Rh": -0.31}]}, "ground_state": {"method": "r²SCAN", "program": "dft", "energy_above_hull_meV_per_atom": 6, "magnetic_order": "none"}, "notes_on_the_results": {"notes": ["The remaining notes are on the crystal's structure and ground state.", "The crystal lies 6 meV per atom above another structure of this formula, one built by analogy with a form of LuRhIn, in space group Pnma."]}, "run_times": {"this_property": ["The learned potential PET-OMat, first guess at the structure, which DFT may not use (9 atoms): 9 s on 4 vCPUs (Intel Xeon).", "The learned potential PET-OMat, screening and relaxations of candidate slabs, 3 runs (at most 112 atoms): from 22 s (1 face) to 3.4 min (10 faces) on 16 vCPUs (AMD EPYC), summing to 4.6 min.", "r²SCAN relaxation in a fixed cell, 3 runs (cell with vacuum, 5 steps): from 33 s (18 atoms, 50 k-points) to 68 s (36 atoms, 25 k-points) on 16 vCPUs (AMD EPYC), summing to 2.2 min.", "r²SCAN single point, 3 runs (cell with vacuum): from 33 s (27 atoms, 64 k-points) to 71 s (36 atoms, 49 k-points) on 16 vCPUs (AMD EPYC), summing to 2.5 min.", "r²SCAN single point, 3 runs (9 atoms): from 33 s (1,088 k-points) to 2.8 min (1,120 k-points) on 4 vCPUs (AMD EPYC), summing to 4.9 min.", "Together these used 2.8 vCPU-hours.", "These runs were for 3 cuts of its faces together."]}}